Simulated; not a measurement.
{"formula": "MnMoO4", "space_group": "C2/m", "property": "relaxed structure and ground state", "method": {"name": "LDA", "program": "dft", "in_general": "The crystal is relaxed with density functional theory in a plane-wave PAW code, using LDA, the local density approximation, with spin. DFT starts from a learned potential's guess (PET-MAD or PET-OMat) where that lies near the starting structure, and from the starting structure too where the guess goes far. A few collinear magnetic orders are tried wherever a moment survives, and the relaxation keeps the starting symmetry unless such an order lowers it. All this is at 0 K, for perfectly ordered crystals, without zero-point energy, spin–orbit coupling, a Hubbard U or long-range dispersion forces.", "caveats": ["Its PAW files were made for PBE, and in tests two programs' LDA formation energies typically differed by 0.01 eV per atom, and by 0.02 in oxides."]}, "structure": {"cell": {"a": 9.567, "b": 8.713, "c": 7.652, "beta": 114.4}, "sites": [["Mn", "4g", 0, 0.1988, 0], ["Mn", "4i", 0.2, 0, 0.3487], ["Mo", "4h", 0, 0.2093, 0.5], ["Mo", "4i", 0.2105, 0, 0.8603], ["O", "4i", 0.1492, 0, 0.0638], ["O", "4i", 0.1487, 0, 0.5824], ["O", "8j", -0.0024, 0.1489, 0.2587], ["O", "8j", 0.1663, 0.3409, 0.0838], ["O", "8j", 0.1598, 0.3315, 0.5788]], "relaxed_in": "LDA", "starting_structure": "a measured one from the Crystallography Open Database", "before_relaxation": {"space_group": "C2/m", "cell": {"a": 10.469, "b": 9.516, "c": 7.143, "beta": 106.28}, "sites": [["Mn", "4g", 0, 0.183, 0], ["Mn", "4i", 0.2047, 0, 0.3613], ["Mo", "4h", 0, 0.2516, 0.5], ["Mo", "4i", 0.2707, 0, 0.905], ["O", "4i", 0.1413, 0, 0.0365], ["O", "4i", 0.2029, 0, 0.6534], ["O", "8j", 0.0416, 0.1545, 0.3096], ["O", "8j", 0.1355, 0.3496, 0.0302], ["O", "8j", 0.1369, 0.3548, 0.6083]]}}, "values": {"volume_Å3_per_atom": 12.1, "density_g_per_cm3": 4.91, "formation_energy_eV_per_atom": -2.006, "band_gap_eV": 0.17, "least_direct_gap_eV": 0.3, "magnetic_order": "antiferromagnetic", "net_spin_moment_μB_per_formula_unit": 0.0, "largest_atomic_spin_moment_μB": 3.43}, "measured": ["The calculation began from the structure of COD 1527061 (Abrahams and Reddy, Journal of Chemical Physics 43, 2533, 1965)."], "notes_on_the_results": {"notes": ["Relaxed MnMoO₄: space group C2/m, 24 atoms in the primitive cell, 12.10 Å³ per atom, 4.91 g/cm³", "Neighbours: Mn1 and Mn2 have 6 O at 1.91 to 2.19 Å [MnO₆ octahedron, uneven bonds, angles 73 to 101°]. Mo1 and Mo2 have 6 O (4 at 1.75 to 1.96 and 2 at 2.23 to 2.24 Å) [MoO₆ octahedron, uneven bonds, angles 71 to 105°]. O1 has 1 Mo at 1.88 Å and 3 Mn (1 at 2.03 and 2 at 2.17 Å). O2 has 3 Mo (1 at 1.96 and 2 at 2.24 Å) and 1 Mn at 2.04 Å. O3 has 2 Mo at 1.91 and 2.23 Å and 2 Mn at 2.04 and 2.19 Å. O4 and O5 have 1 Mo at 1.75 Å and 1 Mn at 1.91 Å (Mo–O–Mn 167 to 168°). The shortest Mn–Mn distance is 3.09 Å, Mn–Mo 3.16 Å and Mo–Mo 3.22 Å.", "DFT ends in this structure from a learned potential's guess, which lay near the starting structure.", "Formation energy: −2.006 eV per atom, from α-Mn (space group I-43m), bcc Mo (space group Im-3m) and O₂ molecules.", "Magnetism: antiferromagnetic, with no net moment. Spins are parallel out to 4.84 Å, and opposed in all of the Mn1–Mn1 pairs at 4.87 Å and in none of the Mn2–Mn2 pairs at 5.12 Å. The moments within atomic spheres, whose radii are about 0.4 of each atom's shortest bond and so grow with it, are Mn1 ±3.40, Mn2 ±3.43 μB.", "This is the lowest state found from 34 collinear starts. On one structure close to the final one, rougher runs with fewer k-points give the states these energies in meV per Mn, by the share of pairs that are opposed: this order (none of Mn1–Mn2 at 3.09 Å, none of Mn2–Mn2 at 4.84 Å and all of Mn1–Mn1 at 4.87 Å), −82; none of Mn1–Mn2 at 3.09 Å, all of Mn2–Mn2 at 4.84 Å and all of Mn1–Mn1 at 4.87 Å, −66; none of Mn1–Mn2 at 3.09 Å, all of Mn2–Mn2 at 4.84 Å and none of Mn1–Mn1 at 4.87 Å, −48; all of Mn1–Mn2 at 3.09 Å, all of Mn2–Mn2 at 4.84 Å and all of Mn1–Mn1 at 4.87 Å, −34; parallel, 0. With each relaxed and with the full k-points, this state lies 77 meV per Mn below parallel spins. The list leaves out further states, from −47 up.", "Band gap (LDA): 0.17 eV, indirect. The least direct gap is 0.30 eV. That is in the zone of the magnetic cell, which is twice as large as the crystal's primitive cell and folds its bands."]}, "run_times": {"this_calculation": ["The learned potential PET-OMat, first guess at the structure, which DFT may not use (24 atoms): 8 s on 4 vCPUs (AMD EPYC).", "LDA single point, 11 runs (24 atoms, spin-polarised): from 21 s (45 k-points, light settings) to 51 s (36 k-points) on 4 vCPUs (Intel Xeon), summing to 5.0 min.", "LDA single point, 38 runs (spin-polarised): from 5 s (24 atoms, 60 k-points, light settings) to 75 s (48 atoms, 72 k-points) on 16 vCPUs, summing to 14 min.", "LDA relaxation, 6 runs (spin-polarised): from 16 s (48 atoms, 36 k-points, 2 steps) to 2.2 min (48 atoms, 30 k-points, 13 steps) on 16 vCPUs, summing to 4.5 min.", "LDA single point with band energies, 3 runs (48 atoms, 72 k-points, spin-polarised): from 70 s (bands at 61 k-points) to 3.7 min (bands at 30 k-points) on 16 vCPUs, summing to 6.0 min.", "Together these used 7.0 vCPU-hours."]}}